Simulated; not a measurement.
{"material": "amorphous SiO₂/largely crystalline HfO₂ with an oxide layer of 50% La and 50% Nb, at 10.9×10¹⁴ cations/cm²", "family": "thinner and thicker dipole layers between amorphous silica and largely crystalline hafnia", "design": {"dopant": "La", "codopant": "Nb", "share": 50, "cations": 12}, "added_cations_1e14_per_cm2": {"La": 5.44, "Nb": 5.44}, "method": "Learned potentials made this structure. NEP89 quenched the two films, and PET-MAD relaxed them, and then, with every mass set to 25 u, melted the middle of the stack at 5000 K, held it at 3200 K for 4.5 ps, cooled it to 1400 K in 9 ps and then to 100 K, and relaxed it. r²SCAN at 500 eV (PAW, Γ point, dipole correction) then relaxed it for up to 12 steps, towards 0.12 eV/Å. Atoms tagged 0 stayed where the potentials put them, and those tagged 2 moved as one body. The undoped stacks' and crystalline oxides' values were calculated beforehand in the DFT code, with the same PAW files. A threshold shift is the vacuum step of a blank, which is the same stack with a layer of HfO₂, less this stack's. The blank's layer has as many cations as this one. What HSE06 adds to the blank is taken from a blank with eight. No cell was tested for whether bonds still join the silica to the hafnia.", "check_against_measurements": "At this dose the method failed its check. With La, Al and Y, mean shifts from the blank were 0.37 V off, where predicting no shift gives 0.29, though the three came out in the measured order. From the stack with no layer, which wasn't the check's zero, they were 0.20 V off. The measured values were interpolated or scaled from other doses, and the other elements and quantities are unchecked at this one. Measured with La alone, in other stacks: −55 mV for each 10¹⁴/cm² (Suarez-Segovia et al., IEEE Electron Device Letters), and −0.35 V from a cap of unknown dose (Sato et al., VLSI Symposium 2008). No measured shift was compared for Nb.", "limits": "There is no silicon channel, gate metal or fixed charge, and the layer was put at the interface by hand. The potentials have no explicit long-range electrostatics. PET-MAD's energies favour large dipoles more than r²SCAN's do, so it probably exaggerates differences between layers. The slab's free faces can set its gap. The melt's height is fixed by an assumed volume for each oxide, which the added thickness mostly repeats.", "note": "This is one small glass. Its step scatters from glass to glass by 0.6 to 1.2 V, depending on the layer, so only the mean of many is a prediction. A state's shares are as the DFT code divides it among the atoms, and another division would give other shares.", "zero_of_the_shifts": "The blank only adds HfO₂ to HfO₂, which should shift nothing, yet its vacuum step lies 0.41 ± 0.05 V from that of the stack with no layer, for an unknown cause. So the zero of these shifts is unsure by about that much, and those from the blank were mostly more negative than the measured ones.", "threshold_shift_of_all_cells_V": {"mean": -0.447, "standard_error": 0.075, "cells": 128, "mean_from_the_stack_with_no_layer": -0.037}, "r2SCAN": {"vacuum_step_hafnia_less_silica_eV": -0.732, "slab_gap_eV": 3.258, "highest_filled_state_shares": {"O": 0.95, "Si": 0.0, "Hf": 0.04, "La": 0.0, "Nb": 0.0}, "lowest_empty_state_shares": {"O": 0.33, "Si": 0.0, "Hf": 0.02, "La": 0.02, "Nb": 0.62}, "threshold_shift_V": -0.28, "largest_force_left_eV_per_angstrom": 0.115, "dopants": {"La": {"effective_coordination_number": 5.73, "oxygen_bond_angstrom": 2.432, "share_of_its_oxygens_on_Si": 0.2, "share_of_its_oxygens_on_Hf": 0.43}, "Nb": {"effective_coordination_number": 4.86, "oxygen_bond_angstrom": 1.936, "share_of_its_oxygens_on_Si": 0.19, "share_of_its_oxygens_on_Hf": 0.31}}, "Si_O_Si_bridges": 43, "oxygens_on_one_Si": 10, "O_O_bonds": 0}, "structure_from_the_learned_potentials": {"cell_angstrom": [10.5, 10.5, 31.0], "elements": "O O Si O O O O O O Si Si O Si Si Si O O O Si O O O Si O O O Si Si O O Si O O O Si O Si O O Si O O O O O Si O Si O Si Si O O Si Si Si O O O O O Si O O O O Si Si O O O O Hf O O Hf Hf O O Hf O O O Hf O O O O O O O O O Hf O O O Hf Hf O O Hf O Hf O O Hf O Hf O Hf O O O Hf O Hf Hf O O O O O Hf Hf O Hf Hf Hf Hf O O O O O O Hf O O O O Hf O O O O O O La O La O La Nb O Nb O O O O La O O Nb O O La Nb O O O O Nb O O O La Nb O O", "tags": "011110111000001011111011111000010110111000100010011000110110111011010101211221211111222112112222112221111222212121111222221121121111112211222222111111111111111111111111111111111111", "positions_angstrom": [[4.499, 5.243, 7.983], [10.479, 2.839, 9.945], [5.452, 4.221, 11.02], [6.486, 8.996, 13.871], [2.555, 8.182, 11.075], [5.368, 9.921, 7.813], [6.43, 5.267, 10.275], [1.392, 1.508, 13.668], [8.246, 7.061, 10.768], [0.792, 3.009, 8.634], [7.914, 2.068, 6.359], [8.447, 5.785, 8.493], [2.76, 0.124, 5.619], [0.438, 2.083, 5.849], [7.969, 5.685, 10.048], [2.792, 8.955, 5.206], [1.992, 6.19, 12.51], [0.091, 7.715, 11.402], [4.143, 6.392, 15.185], [6.396, 6.591, 12.822], [8.781, 10.17, 14.37], [0.823, 3.657, 5.464], [1.497, 7.72, 12.174], [6.122, 1.049, 9.867], [8.423, 9.241, 11.978], [8.361, 1.899, 10.816], [0.99, 3.03, 13.254], [3.788, 9.513, 8.007], [1.086, 4.467, 7.915], [6.609, 2.054, 5.354], [2.963, 7.455, 6.036], [2.765, 5.251, 10.089], [4.731, 3.863, 5.729], [6.274, 3.052, 11.809], [3.518, 4.228, 9.023], [4.02, 1.155, 5.201], [2.772, 5.028, 11.703], [2.569, 6.027, 15.345], [5.078, 8.545, 11.637], [8.201, 5.135, 7.036], [9.337, 1.757, 5.606], [6.716, 5.608, 6.467], [10.007, 3.02, 12.574], [8.079, 3.522, 7.064], [2.84, 0.066, 7.238], [6.01, 0.874, 8.229], [4.685, 3.462, 9.847], [5.057, 2.26, 5.887], [9.622, 5.495, 6.266], [9.388, 3.081, 11.085], [6.832, 1.598, 11.232], [3.342, 8.028, 7.514], [1.396, 0.926, 5.159], [5.08, 5.308, 6.454], [3.721, 9.269, 11.116], [5.56, 7.917, 13.063], [7.493, 1.018, 7.55], [3.395, 10.384, 12.261], [4.366, 4.868, 12.049], [1.676, 6.366, 6.053], [2.463, 2.96, 8.935], [7.676, 9.942, 13.245], [8.797, 4.568, 10.926], [4.261, 6.503, 5.656], [3.687, 9.798, 9.603], [4.312, 7.615, 14.095], [0.707, 5.04, 6.403], [9.078, 7.764, 11.965], [0.707, 1.94, 7.431], [2.053, 3.641, 12.199], [5.08, 1.998, 7.5], [6.839, 0.678, 12.549], [9.024, 4.8, 24.302], [5.537, 10.341, 22.169], [10.377, 2.524, 19.918], [3.773, 2.213, 25.408], [7.273, 2.214, 25.41], [5.071, 8.671, 18.469], [5.522, 6.162, 25.783], [2.061, 9.078, 20.602], [2.094, 10.362, 22.226], [6.611, 0.235, 19.924], [5.557, 2.416, 21.953], [9.233, 9.087, 20.208], [0.269, 8.936, 24.026], [9.025, 3.357, 25.832], [3.772, 8.935, 24.023], [8.937, 5.069, 18.428], [7.739, 5.919, 16.182], [3.777, 6.214, 23.824], [5.48, 1.513, 17.54], [5.081, 5.129, 14.848], [7.267, 8.934, 24.024], [9.017, 10.048, 24.309], [7.271, 6.215, 23.824], [9.018, 0.914, 25.782], [2.076, 5.114, 22.083], [0.374, 6.427, 21.764], [5.52, 10.052, 24.312], [7.277, 3.685, 24.016], [2.022, 3.355, 25.825], [0.245, 1.286, 21.676], [8.975, 2.416, 21.99], [5.574, 3.889, 20.416], [9.084, 5.111, 22.194], [0.273, 6.216, 23.823], [5.525, 4.802, 24.301], [5.521, 0.917, 25.788], [0.269, 7.459, 25.412], [8.854, 10.323, 21.914], [3.771, 7.46, 25.412], [5.573, 7.58, 21.948], [9.017, 8.603, 25.837], [5.352, 5.006, 22.149], [8.941, 3.912, 20.534], [0.444, 10.265, 20.333], [7.363, 6.656, 21.746], [0.271, 2.212, 25.406], [2.02, 6.16, 25.779], [3.775, 3.684, 24.014], [2.021, 0.913, 25.779], [0.269, 0.965, 23.823], [0.365, 3.443, 17.291], [7.229, 1.275, 21.694], [7.267, 7.459, 25.413], [4.586, 6.927, 16.687], [3.537, 7.058, 18.438], [2.02, 10.047, 24.307], [5.443, 9.068, 20.525], [3.757, 6.329, 21.768], [1.985, 7.653, 22.054], [6.045, 4.264, 17.946], [4.061, 2.611, 19.986], [0.076, 6.244, 16.531], [3.778, 0.965, 23.825], [2.021, 8.603, 25.835], [3.766, 1.322, 21.661], [1.972, 2.31, 21.598], [7.268, 0.965, 23.826], [0.273, 3.685, 24.012], [5.518, 8.606, 25.841], [2.025, 4.799, 24.301], [9.021, 6.162, 25.78], [5.523, 3.359, 25.827], [10.352, 0.396, 16.581], [3.701, 10.373, 20.188], [0.871, 3.926, 14.585], [1.84, 5.849, 18.208], [10.307, 8.832, 15.313], [7.25, 5.242, 20.374], [2.076, 3.647, 19.541], [2.064, 9.768, 15.626], [6.922, 7.817, 17.446], [7.171, 0.942, 18.198], [0.133, 5.214, 20.119], [1.44, 4.695, 16.246], [7.29, 8.161, 20.072], [9.272, 7.961, 18.191], [2.326, 8.637, 18.4], [8.407, 2.406, 17.608], [3.437, 0.021, 17.555], [7.267, 10.029, 17.065], [9.011, 0.33, 18.942], [7.649, 4.24, 17.128], [4.071, 5.395, 19.839], [2.954, 3.779, 16.824], [4.887, 3.002, 15.725], [10.356, 6.405, 18.416], [3.731, 7.807, 20.353], [9.14, 7.646, 21.775], [9.129, 7.124, 13.465], [3.938, 0.924, 14.938], [10.377, 1.537, 17.946], [7.226, 3.444, 15.463], [1.724, 1.394, 18.328], [0.418, 7.704, 20.012], [7.68, 5.268, 13.913], [2.587, 0.076, 14.02], [7.284, 2.697, 20.043], [1.422, 8.764, 13.423]]}, "structure_after_r2SCAN": {"cell_angstrom": [10.5, 10.5, 31.0], "elements": "O O Si O O O O O O Si Si O Si Si Si O O O Si O O O Si O O O Si Si O O Si O O O Si O Si O O Si O O O O O Si O Si O Si Si O O Si Si Si O O O O O Si O O O O Si Si O O O O Hf O O Hf Hf O O Hf O O O Hf O O O O O O O O O Hf O O O Hf Hf O O Hf O Hf O O Hf O Hf O Hf O O O Hf O Hf Hf O O O O O Hf Hf O Hf Hf Hf Hf O O O O O O Hf O O O O Hf O O O O O O La O La O La Nb O Nb O O O O La O O Nb O O La Nb O O O O Nb O O O La Nb O O", "tags": "011110111000001011111011111000010110111000100010011000110110111011010101211221211111222112112222112221111222212121111222221121121111112211222222111111111111111111111111111111111111", "positions_angstrom": [[4.499, 5.243, 7.983], [10.464, 2.91, 9.936], [5.427, 4.352, 11.027], [6.664, 9.009, 13.719], [2.828, 8.013, 11.149], [5.368, 9.921, 7.813], [6.447, 5.342, 10.244], [1.408, 1.479, 13.514], [8.347, 7.188, 10.656], [0.792, 3.009, 8.634], [7.914, 2.068, 6.359], [8.447, 5.785, 8.493], [2.76, 0.124, 5.619], [0.438, 2.083, 5.849], [7.981, 5.781, 10.047], [2.792, 8.955, 5.206], [1.758, 6.159, 12.387], [0.23, 7.994, 11.157], [4.325, 6.437, 15.005], [6.576, 6.596, 12.661], [8.891, 10.294, 14.231], [0.823, 3.657, 5.464], [1.545, 7.761, 12.071], [6.094, 1.096, 9.862], [8.521, 9.432, 11.796], [8.294, 2.064, 10.758], [1.041, 3.018, 13.164], [3.788, 9.513, 8.007], [1.086, 4.467, 7.915], [6.609, 2.054, 5.354], [2.963, 7.455, 6.036], [2.686, 5.263, 10.01], [4.731, 3.863, 5.729], [6.212, 3.152, 11.821], [3.499, 4.236, 9.01], [4.02, 1.155, 5.201], [2.696, 5.078, 11.628], [2.749, 6.054, 15.117], [5.31, 8.605, 11.477], [8.201, 5.135, 7.036], [9.337, 1.757, 5.606], [6.716, 5.608, 6.467], [10.023, 3.091, 12.543], [8.079, 3.522, 7.064], [2.84, 0.066, 7.238], [6.01, 0.874, 8.229], [4.672, 3.539, 9.875], [5.057, 2.26, 5.887], [9.622, 5.495, 6.266], [9.376, 3.178, 11.069], [6.787, 1.71, 11.212], [3.342, 8.028, 7.514], [1.396, 0.926, 5.159], [5.08, 5.308, 6.454], [3.868, 9.223, 11.08], [5.753, 7.931, 12.899], [7.493, 1.018, 7.55], [3.532, 10.35, 12.198], [4.304, 5.058, 11.978], [1.676, 6.366, 6.053], [2.47, 2.942, 8.918], [7.785, 10.045, 13.12], [8.815, 4.69, 10.969], [4.261, 6.503, 5.656], [3.648, 9.778, 9.591], [4.482, 7.645, 13.899], [0.707, 5.04, 6.403], [9.229, 7.978, 11.768], [0.707, 1.94, 7.431], [2.1, 3.623, 12.099], [5.08, 1.998, 7.5], [6.872, 0.785, 12.524], [9.194, 4.93, 24.108], [5.703, 10.46, 21.971], [10.542, 2.616, 19.747], [3.942, 2.343, 25.213], [7.442, 2.344, 25.215], [5.243, 8.737, 18.291], [5.692, 6.292, 25.588], [2.236, 9.184, 20.414], [2.276, 10.478, 22.03], [6.788, 0.332, 19.722], [5.739, 2.534, 21.774], [9.422, 9.189, 20.014], [0.438, 9.067, 23.832], [9.195, 3.488, 25.637], [3.942, 9.066, 23.829], [9.079, 5.217, 18.222], [7.974, 6.017, 15.949], [3.946, 6.344, 23.63], [5.699, 1.546, 17.292], [5.264, 5.18, 14.686], [7.437, 9.065, 23.83], [9.187, 10.179, 24.115], [7.44, 6.346, 23.63], [9.188, 1.044, 25.587], [2.248, 5.229, 21.882], [0.546, 6.54, 21.568], [5.69, 10.182, 24.118], [7.447, 3.816, 23.821], [2.191, 3.486, 25.631], [0.411, 1.396, 21.486], [9.143, 2.544, 21.816], [5.753, 3.99, 20.24], [9.249, 5.237, 21.999], [0.443, 6.347, 23.628], [5.695, 4.932, 24.106], [5.691, 1.047, 25.594], [0.439, 7.589, 25.218], [9.028, 10.447, 21.714], [3.941, 7.59, 25.218], [5.749, 7.694, 21.756], [9.186, 8.734, 25.642], [5.525, 5.12, 21.963], [9.106, 4.018, 20.355], [0.619, 10.368, 20.151], [7.545, 6.779, 21.553], [0.441, 2.343, 25.212], [2.19, 6.29, 25.584], [3.945, 3.814, 23.82], [2.191, 1.044, 25.585], [0.438, 1.095, 23.628], [0.536, 3.561, 17.176], [7.405, 1.39, 21.496], [7.437, 7.59, 25.219], [4.742, 7.003, 16.499], [3.712, 7.159, 18.257], [2.19, 10.178, 24.113], [5.613, 9.174, 20.337], [3.933, 6.434, 21.576], [2.15, 7.769, 21.871], [6.276, 4.344, 17.676], [4.251, 2.707, 19.804], [0.284, 6.332, 16.335], [3.948, 1.095, 23.63], [2.19, 8.733, 25.64], [3.946, 1.428, 21.466], [2.145, 2.414, 21.408], [7.438, 1.096, 23.631], [0.443, 3.816, 23.818], [5.688, 8.737, 25.647], [2.194, 4.93, 24.106], [9.191, 6.292, 25.586], [5.693, 3.49, 25.633], [10.545, 0.536, 16.404], [3.879, 10.474, 19.991], [1.003, 3.919, 14.492], [2.028, 5.932, 18.017], [10.396, 8.929, 15.209], [7.417, 5.36, 20.181], [2.256, 3.747, 19.368], [2.223, 9.767, 15.5], [7.108, 7.77, 17.368], [7.372, 0.963, 17.976], [0.291, 5.314, 19.921], [1.655, 4.762, 16.088], [7.476, 8.26, 19.882], [9.486, 8.069, 17.963], [2.492, 8.72, 18.227], [8.581, 2.46, 17.404], [3.61, 0.119, 17.376], [7.488, 9.999, 16.914], [9.193, 0.422, 18.765], [7.886, 4.301, 16.89], [4.273, 5.504, 19.638], [3.161, 3.848, 16.647], [5.116, 3.065, 15.504], [10.545, 6.494, 18.218], [3.896, 7.911, 20.175], [9.324, 7.772, 21.593], [9.333, 7.335, 13.262], [3.988, 1.039, 14.799], [10.567, 1.648, 17.792], [7.484, 3.53, 15.212], [1.917, 1.502, 18.17], [0.594, 7.801, 19.817], [8.0, 5.363, 13.714], [2.676, 0.11, 13.906], [7.462, 2.81, 19.861], [1.499, 8.809, 13.311]]}, "run_times": ["melt and quench of 2 cells with the learned potential PET-MAD, 64 runs (180 atoms): 2,250 to 5,180 s each on 4 vCPUs (AMD EPYC, Intel Xeon).", "r²SCAN relaxation, 128 runs (180 atoms): 137 to 967 s each on 16 vCPUs (AMD EPYC, Intel Xeon).", "HSE06 single point, 4 runs (180 atoms): 591 to 1,078 s each on 16 vCPUs (AMD EPYC, Intel Xeon)."]}